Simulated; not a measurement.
{"formula": "Ag6SeSF2", "space_group": "P1", "property": "orbital make-up of the electronic states", "method": {"name": "r²SCAN, with Löwdin's projections of the states", "program": "our DFT code", "known_error": "In our tests on 61 crystals, our DFT code and VASP agreed within 0.05 eV on a centre and 1 point on a share nine times in ten, but another choice of orbitals often changes a share by 10 to 60% of itself, and typically moves a centre by 0.1 eV, or by 0.3 for an early metal's d and 0.7 for a metal's p."}, "notes": ["Our DFT code projects the states on free atoms' orbitals, made orthogonal by Löwdin's method, and our own script averages over energy, so counts and shares are approximate.", "A shell's centre is the mean energy of the middle 80% of its filled states, over all its element's atoms, and its marks are the means around their 10% and 90% points. Its count includes its share of the bonds, so a formally empty shell has one too.", "What a shell has below the lowest energy that is counted, as in the 2s bands of N, O and F, is left out, so its count can be short.", "Energies are from the valence-band top, and states are counted down to −12 eV. A shell may have gaps between its marks, so its centre is a mean and needn't be a level. Weight in a distant band can pull a mark far out, and the centre too.", "The shares of the highest filled and the lowest empty state are means over any states that are degenerate with them. Those within 0.3 eV can differ, since a flatter band nearby can outweigh that state.", "These states are calculated without spin–orbit coupling, which would split Se 4p.", "The remaining notes are on the crystal's structure and ground state.", "r²SCAN puts Cu's and Ag's filled d levels too high, so such a compound's gap is typically 0.6 to 1.1 eV too narrow, and can close."], "caution": "Some of these results are doubtful; see the notes after them.", "structure": {"cell": {"a": 6.123, "b": 6.396, "c": 6.385, "alpha": 61.15, "beta": 64.39, "gamma": 62.47}, "sites": [["Ag", "1a", 0, 0, 0], ["Ag", "1a", 0.0258, 0.6277, 0.8346], ["Ag", "1a", 0.0957, 0.4034, 0.5078], ["Ag", "1a", 0.3201, 0.8047, 0.3064], ["Ag", "1a", 0.5473, 0.837, 0.6215], ["Ag", "1a", 0.6477, 0.2969, 0.3427], ["Se", "1a", 0.3668, 0.1815, 0.8189], ["S", "1a", 0.7907, 0.6831, 0.2613], ["F", "1a", 0.6752, 0.4451, 0.9342], ["F", "1a", 1.0003, 0.0489, 0.5359]], "relaxed_in": "r²SCAN", "starting_structure": "a calculated one from the Alexandria database"}, "values": {"filled_shells": {"Ag 4d": {"electrons_per_atom": 9.8, "centre_eV": -3.36, "lower_mark_eV": -4.9, "upper_mark_eV": -1.9}, "Se 4p": {"electrons_per_atom": 4.7, "centre_eV": -2.88, "lower_mark_eV": -5.5, "upper_mark_eV": -0.6}, "S 3p": {"electrons_per_atom": 4.9, "centre_eV": -3.22, "lower_mark_eV": -5.7, "upper_mark_eV": -0.6}, "F 2p": {"electrons_per_atom": 5.7, "centre_eV": -3.94, "lower_mark_eV": -5.3, "upper_mark_eV": -1.7}}, "shares_within_0.3_eV_of_the_valence_band_top_percent": {"Ag 4d": 38, "S 3p": 27, "Se 4p": 23, "F 2p": 5, "the rest": 6}, "shares_within_0.3_eV_of_the_conduction_band_bottom_percent": {"Ag 4d": 20, "Se 4p": 20, "S 3p": 4, "F 2p": 3, "the rest": 53}, "shares_of_the_highest_filled_state_percent": {"Ag 4d": 38, "S 3p": 27, "Se 4p": 27, "F 2p": 5, "the rest": 3}, "shares_of_the_lowest_empty_state_percent": {"Ag 4d": 23, "Se 4p": 21, "F 2p": 2, "S 3p": 2, "the rest": 52}}, "ground_state": {"method": "r²SCAN", "program": "our DFT code", "energy_above_hull_meV_per_atom": 17, "magnetic_order": "none"}, "notes_on_the_results": {"notes": ["The rest of the states lies in shells that aren't named, such as most elements' outer s, or in no orbital, as between the atoms. At the conduction-band bottom it is so large that the named shells are a poor description. Most metals' empty p shells aren't projected on, so their neighbours' counts and shares take in part of that weight."]}, "run_times": {"this_property": ["Our DFT code, r²SCAN single point with density of states (10 atoms, 6×6×6 k-mesh, 11×11×11 k-mesh for the density of states): 66 s on 16 vCPUs (AMD EPYC)."]}}